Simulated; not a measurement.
{"molecule": "FeCl(CO)", "what": "The cross section and rate for the ionisation of carbonylchloroiron by electrons, with its polarisability, in the gas", "formula": "CClFeO", "ligands": {"CO": "carbonyl"}, "about": "Each species is calculated as one molecule in vacuum, in its lowest form found. Molecules are chosen to fill series, and some have never been made.", "series": ["The ions of MCl(CO), in the gas", "The ions of Fe(CO)X, in the gas", "The ions of FeClₙ(CO), in the gas", "The ions of FeCl(CO)ₙ, in the gas"], "method": {"structure": "The lowest form found of the neutral, a quartet, from starts that the learned potential OrbMol-v2 proposed. It was relaxed in ωB97X-D3(BJ), in PySCF.", "cross_section": "The binary-encounter-Bethe (BEB) model of Kim and Rudd (Phys. Rev. A 50, 3954), a formula with no fitted constant, on the binding and kinetic energies of Hartree–Fock orbitals from PySCF 2.15.1. Those are in def2-TZVP. The level with the largest share (96%) of the orbital that ωB97X-D3(BJ)'s ion lacks is moved to ωB97M-V's vertical ionisation energy, as is any that lies above that, and the others keep Hartree–Fock's energies, which are often too deep. The rates depend strongly on those levels, so they're rougher than the peak. It's the total over all the ions that a collision gives, but leaves out excitation followed by autoionisation. Orbitals of like energies are listed together. Atoms beyond Ne have that basis uncontracted, and SBKJC core potentials, after Huo and Kim (Chem. Phys. Lett. 319, 576). Ionisation from those cores is left out.", "on_G₀W₀'s_levels": "The same sum, on ωB97X-D3(BJ)'s orbitals in that basis, with their binding energies from PySCF's G₀W₀ (density-fitted, by analytic continuation), and with no level moved. Each estimates a band of the photoelectron spectrum, without spin–orbit coupling, though beyond about 20 eV a real band often breaks up into satellites. Levels that DFT puts deeper than 40 eV only keep DFT's energies, and are marked so. A level's make-up is Löwdin's, in the free atoms' orbitals. Each spin has levels of its own, which only roughly stand for the ion's multiplets.", "dipole_and_polarisability": "ωB97M-V without its VV10 term, in PySCF, with all electrons in x2c-TZVPPall and diffuse functions. The polarisability is the electronic part alone, from the dipole in small static fields."}, "checks_against_measurements": ["On 1 measured peak cross section of a transition metal's compound, BEB on Hartree–Fock's levels is off by 0.30 Å² (2.0%), but that is too few to judge. BEB on G₀W₀'s levels is off by 9.7%.", "The rates, and the cross sections away from the peak, aren't checked.", "On 23 measured first photoelectron bands of transition metals' compounds (mostly closed shells), G₀W₀ is off by a mean of 0.25 eV (2.6%) and at most 0.7 eV, which passes the limit of 5% that was set beforehand. Their deeper levels aren't checked.", "On 16 measured polarisabilities (of hydrides, halides, three metallocenes and OsO4), ωB97M-V is off by a mean of 0.31 Å³ (3.6%), which passes the limit of 6% that was set beforehand, as do its trends. It had no case like this one, so this counts as unchecked."], "doubts": ["Some of these results are doubtful; see the notes after them."], "vertical_ionisation_energy_eV": {"ωB97M-V": 8.79, "PBE0-D3(BJ)": 8.8, "r²SCAN-D4": 8.94, "B2GP-PLYP-D3(BJ)": 8.58, "CCSD(T)": 8.79}, "Hartree–Fock_orbitals_[binding_eV,kinetic_eV,electrons]": [[8.8, 102.4, 2, "moved to the ionisation energy"], [11.6, 29.3, 2], [12.0, 30.4, 2], [12.4, 33.9, 1], [12.9, 25.6, 1], [14.9, 96.9, 1], [16.3, 74.5, 2], [17.9, 164.8, 2], [18.1, 53.4, 3], [18.8, 198.8, 2], [19.2, 115.8, 1], [21.6, 73.7, 1], [22.3, 66.9, 1], [28.1, 15.7, 2], [40.9, 77.7, 2], [69.3, 102.3, 3], [81.1, 105.3, 3], [110.7, 55.7, 1], [120.6, 56.7, 1], [309.3, 436.1, 2], [561.8, 794.4, 2]], "BEB_cross_section_Å²": {"10 eV": 0.0921, "12 eV": 0.294, "15 eV": 1.26, "20 eV": 2.93, "30 eV": 5.56, "50 eV": 7.96, "70 eV": 8.67, "100 eV": 8.73, "200 eV": 7.42, "500 eV": 4.68, "1000 eV": 2.93}, "its_peak": {"eV": 86, "Å²": 8.78}, "BEB_rate_coefficient_for_Maxwellian_electrons_m³_per_s": {"kT = 2 eV": {"value": 2.1e-16, "with_the_methods'_highest_and_lowest_ionisation_energies": [2e-16, 2.3e-16]}, "kT = 3 eV": {"value": 1.7e-15, "with_the_methods'_highest_and_lowest_ionisation_energies": [1.6e-15, 1.8e-15]}, "kT = 5 eV": {"value": 1.1e-14, "with_the_methods'_highest_and_lowest_ionisation_energies": [1.1e-14, 1.1e-14]}, "kT = 10 eV": {"value": 5.7e-14, "with_the_methods'_highest_and_lowest_ionisation_energies": [5.6e-14, 5.7e-14]}}, "on_G₀W₀'s_levels": {"G₀W₀_levels_[binding_eV,kinetic_eV,electrons,make-up]": [[8.5, 120.9, 2, "60% Fe 3d, 23% Cl 3p"], [10.1, 62.8, 2, "77% Cl 3p"], [10.5, 93.8, 1, "40% Fe 3d, 33% Cl 3p"], [10.9, 49.5, 2, "75% Cl 3p, 23% Fe 3d"], [11.6, 137.3, 2, "74% Fe 3d, 22% Cl 3p"], [11.8, 27.5, 1, "89% Cl 3p"], [11.9, 79.6, 1, "51% Cl 3p, 32% Fe 3d"], [12.3, 191.2, 2, "99% Fe 3d"], [16.5, 52.9, 1, "27% C 2p, 27% C 2s"], [16.5, 67.9, 1, "25% O 2p, 23% C 2p"], [16.7, 55.0, 4, "66% O 2p, 30% C 2p"], [19.8, 68.8, 2, "48% O 2p, 24% C 2s"], [23.4, 15.6, 2, "94% Cl 3s"], [35.6, 79.0, 2, "57% O 2s"], [61.8, 102.5, 3, "100% Fe 3p", "DFT's"], [66.1, 104.0, 3, "100% Fe 3p", "DFT's"], [97.2, 55.6, 1, "98% Fe 3s", "DFT's"], [101.3, 56.2, 1, "98% Fe 3s", "DFT's"], [283.5, 435.4, 2, "99% C 1s", "DFT's"], [525.9, 793.7, 2, "100% O 1s", "DFT's"]], "BEB_cross_section_Å²": {"10 eV": 0.104, "12 eV": 0.557, "15 eV": 1.71, "20 eV": 3.58, "30 eV": 6.51, "50 eV": 9.17, "70 eV": 10.0, "100 eV": 10.1, "200 eV": 8.72, "500 eV": 5.54, "1000 eV": 3.48}, "its_peak": {"eV": 89, "Å²": 10.2}, "BEB_rate_coefficient_for_Maxwellian_electrons_m³_per_s": {"kT = 2 eV": 3e-16, "kT = 3 eV": 2.3e-15, "kT = 5 eV": 1.4e-14, "kT = 10 eV": 6.8e-14}, "agreement": "Its first level, at 8.54 eV, is 3% below ωB97M-V's vertical ionisation energy without its spin–orbit shift. Its peak is 16% above that on Hartree–Fock's levels, and its rate at kT = 3 eV is 34% above theirs."}, "in_ωB97M-V": {"dipole_moment_D": 3.39, "mean_polarisability_Å³": 9.75}, "atoms_in_ωB97X-D3(BJ)_Å": "Fe 0.000 0.000 0.000; Cl 1.416 -1.501 0.686; C -1.189 1.279 -0.558; O -1.925 2.074 -0.906", "notes_on_the_results": {"doubts": ["In the reference determinant of B2GP-PLYP-D3(BJ), FeCl(CO) is a mixture of spins (⟨S²⟩ is 4.22, against 3.75 for a pure quartet), which makes B2GP-PLYP-D3(BJ) less sure.", "In B2GP-PLYP-D3(BJ), FeCl(CO)⁺ at the neutral's structure slid away from the electronic state that it started in."]}, "run_times": ["ωB97X-D3(BJ) relaxations of a neutral species, with its vibrations, and its single points in four functionals and with spin–orbit coupling, and its ions at that structure, its Hartree–Fock orbitals and its dipole in small fields, in PySCF (4 atoms): 728 s on 4 vCPUs (AMD EPYC).", "ωB97X-D3(BJ) single points of a neutral and its cation, with the neutral's Hartree–Fock orbitals and G0W0 levels, in PySCF (4 atoms): 36 s on 4 vCPUs (AMD EPYC)."]}